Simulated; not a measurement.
{"formula": "Ag2In2TeSe3", "space_group": "C2", "property": "phonon spectrum", "method": {"name": "harmonic phonons by finite displacements in r²SCAN+rVV10", "program": "The DFT code for the forces and phonopy 4.13 for the interpolation, with our own scripts for the force constants and sums", "known_error": "In our tests of r²SCAN on insulators without moments, the highest optical frequency at Γ, without any longitudinal shift, was typically 1.3% from the measured one (91 crystals) and the entropy at 298 K 1.2% (62), with nine in ten within about 6 and 4%, but one soft polar mode was 30% too low."}, "notes": ["The force constants are from frozen waves at 6 distinct wavevectors, on a superlattice that is at least 12 Å across.", "The LO–TO splitting is from Born charges and ε∞ found by perturbation theory with r²SCAN.", "The optical frequencies at Γ are without the shift of the longitudinal modes.", "The sums over the modes are given whether or not the crystal survives to each temperature, and leave out anharmonicity and thermal expansion.", "An instability between the calculated wavevectors could be missed, as could a weak one to a uniform strain.", "The Debye temperature is that of a Debye spectrum with the same mean frequency, and can lie far from the usual one, which rests on the sound waves.", "The dispersion's lines are in the reciprocal axes of the conventional cell, and run from Γ up to the wave that doubles the primitive cell. A point with * is interpolated, which is least sure for the lowest branches, and can make a real mode imaginary. At ζ = 0 the longitudinal modes have their shift for that direction.", "Wavevectors q are in the reciprocal axes of the conventional cell.", "The values leave out spin–orbit coupling.", "The remaining notes are on the crystal's structure and ground state.", "r²SCAN+rVV10 puts Cu's and Ag's filled d levels too high, so such a compound's gap is typically 0.6 to 1.1 eV too narrow, and can close."], "values": {"has_imaginary_modes": false, "highest_frequency_cm-1": 223, "optical_frequencies_at_gamma_cm-1": [20, 22, 42, 51, 57, 59, 105, 113, 126, 131, 145, 152, 153, 154, 165, 184, 192, 198, 200, 205, 208], "highest_longitudinal_frequency_at_gamma_cm-1": 223, "frequencies_at_zone_boundary_cm-1": {"q = (1, 0, 0)": [19, 22, 36, 37, 37, 40, 40, 42, 84, 86, 111, 118, 133, 150, 153, 156, 160, 165, 184, 195, 201, 204, 213, 214], "q = (1, 0, 1/2)": [24, 28, 32, 39, 43, 49, 52, 56, 87, 90, 106, 112, 132, 139, 154, 158, 158, 162, 187, 190, 203, 207, 209, 214], "q = (1/2, 1/2, 1/2)": [24, 24, 29, 30, 34, 35, 52, 53, 95, 97, 108, 111, 131, 147, 149, 153, 162, 168, 183, 194, 201, 204, 208, 208], "q = (1/2, 1/2, 0)": [25, 28, 31, 38, 45, 47, 55, 57, 85, 88, 106, 113, 129, 148, 152, 154, 156, 166, 185, 191, 205, 207, 210, 212], "q = (0, 0, 1/2)": [26, 27, 32, 37, 44, 48, 55, 57, 86, 87, 107, 112, 133, 141, 152, 156, 162, 163, 184, 198, 201, 208, 208, 210]}, "dispersion_cm-1": {"(ζ, 0, 0)": {"ζ = 0": [0, 0, 0, 20, 22, 43, 51, 57, 59, 105, 113, 126, 133, 148, 152, 154, 158, 165, 184, 192, 200, 200, 205, 221], "ζ = 1/4*": [8, 9, 20, 23, 24, 42, 50, 55, 57, 106, 114, 122, 133, 148, 153, 154, 158, 166, 185, 193, 198, 203, 206, 220], "ζ = 1/2*": [16, 18, 22, 27, 37, 46, 47, 51, 54, 107, 114, 116, 133, 148, 153, 155, 158, 166, 185, 195, 198, 204, 207, 219], "ζ = 3/4*": [19, 22, 30, 32, 36, 42, 46, 46, 67, 100, 111, 118, 133, 149, 153, 156, 159, 165, 185, 195, 200, 204, 210, 216], "ζ = 1": [19, 22, 36, 37, 37, 40, 40, 42, 84, 86, 111, 118, 133, 150, 153, 156, 160, 165, 184, 195, 201, 204, 213, 214]}, "(0, ζ, 0)": {"ζ = 0": [0, 0, 0, 20, 22, 42, 51, 57, 59, 107, 113, 126, 131, 145, 153, 153, 158, 165, 188, 192, 198, 204, 208, 218], "ζ = 1/4*": [18, 23, 26, 27, 41, 42, 52, 56, 58, 105, 108, 122, 130, 148, 152, 154, 157, 164, 188, 188, 204, 204, 208, 216], "ζ = 1/2*": [26, 29, 29, 34, 43, 50, 54, 58, 79, 96, 100, 116, 129, 149, 150, 156, 156, 165, 185, 191, 205, 207, 210, 212], "ζ = 3/4*": [24, 27, 33, 36, 43, 44, 46, 52, 86, 90, 104, 116, 131, 149, 150, 156, 158, 166, 185, 195, 203, 205, 212, 212], "ζ = 1": [19, 22, 36, 37, 37, 40, 40, 42, 84, 86, 111, 118, 133, 150, 153, 156, 160, 165, 184, 195, 201, 204, 213, 214]}, "(0, 0, ζ)": {"ζ = 0": [0, 0, 0, 20, 22, 42, 51, 57, 59, 105, 114, 126, 131, 146, 152, 154, 158, 167, 184, 198, 200, 205, 208, 208], "ζ = 1/8*": [9, 14, 22, 24, 24, 42, 51, 56, 58, 105, 113, 124, 132, 144, 152, 155, 158, 166, 185, 197, 201, 205, 208, 208], "ζ = 1/4*": [17, 24, 27, 29, 41, 47, 50, 55, 58, 104, 110, 119, 133, 142, 152, 157, 159, 164, 185, 197, 202, 206, 208, 209], "ζ = 3/8*": [23, 27, 30, 35, 43, 49, 54, 57, 69, 99, 107, 114, 133, 141, 152, 156, 162, 163, 184, 197, 202, 207, 208, 209], "ζ = 1/2": [26, 27, 32, 37, 44, 48, 55, 57, 86, 87, 107, 112, 133, 141, 152, 156, 162, 163, 184, 198, 201, 208, 208, 210]}}, "density_of_states": {"bin_width_cm-1": 20, "percent_of_modes": [1, 18, 15, 1, 4, 10, 5, 15, 5, 9, 16, 0]}, "mean_frequency_cm-1": 117, "mean_frequency_by_element_cm-1": {"Ag": 74, "In": 120, "Te": 111, "Se": 146}, "debye_temperature_of_the_mean_frequency_K": 225, "widest_gap_cm-1": 15, "branch_groups": [{"branches": 18, "range_cm-1": [0, 168], "kinetic_energy_percent": {"Ag": 33, "Se": 30, "In": 21, "Te": 15}}, {"branches": 6, "range_cm-1": [183, 223], "kinetic_energy_percent": {"Se": 59, "In": 36}}], "zero_point_energy_meV_per_atom": 21.8, "vibrational_free_energy_meV_per_atom": {"50 K": 20, "100 K": 11, "200 K": -19, "298 K": -60, "600 K": -232, "1000 K": -519}, "vibrational_entropy_J_per_K_mol_atoms": {"50 K": 10.1, "100 K": 21.0, "200 K": 35.8, "298 K": 45.3, "600 K": 62.4, "1000 K": 75.1}, "isochoric_heat_capacity_J_per_K_mol_atoms": {"50 K": 11.9, "100 K": 19.1, "200 K": 23.1, "298 K": 24.1, "600 K": 24.7, "1000 K": 24.9}, "isochoric_specific_heat_at_298_K_J_per_g_K": 0.238, "mean_on_site_force_constant_N_per_m": {"Ag": 49, "In": 130, "Te": 116, "Se": 117}, "rms_displacement_along_one_axis_at_298_K_Å": {"Ag": 0.206, "In": 0.138, "Te": 0.144, "Se": 0.145}, "rms_displacement_along_one_axis_at_0_K_Å": {"Ag": 0.058, "In": 0.045, "Te": 0.044, "Se": 0.048}, "rms_displacement_by_axis_at_298_K_Å": {"Ag": {"a": 0.2, "b": 0.215, "c": 0.202}, "In": {"a": 0.135, "b": 0.14, "c": 0.141}, "Te": {"a": 0.167, "b": 0.133, "c": 0.148}, "Se": {"a": 0.146, "b": 0.143, "c": 0.141}}}, "structure": {"cell": {"a": 13.485, "b": 6.165, "c": 6.248, "beta": 116.81}, "sites": [["Ag", "4c", 0.1331, 0, 0.8679], ["In", "4c", 0.1272, 0.5196, 0.3848], ["Te", "2a", 0, 0.2526, 0], ["Se", "2b", 0, 0.7603, 0.5], ["Se", "4c", 0.2507, 0.2659, 0.7412]], "relaxed_in": "r²SCAN+rVV10", "starting_structure": "a calculated one from the Open Quantum Materials Database"}, "ground_state": {"method": "r²SCAN+rVV10", "program": "dft", "energy_above_hull_meV_per_atom": 8, "magnetic_order": "none"}, "notes_on_the_results": {"notes": ["The zone's boundary is listed only where a wave doubles the cell. The softest mode there has 68% of its kinetic energy on Ag and 22% on Se. Ag moves furthest."]}, "run_times": {"this_property": ["r²SCAN+rVV10 single point, 114 runs: from 17 s (8 atoms, 256 k-points) to 59 s (16 atoms, 128 k-points) on 16 vCPUs (AMD EPYC), summing to 75 min.", "r²SCAN DFPT permittivity and Born charges with their ground state (8 atoms, 180 k-points, further k-points of its own for the field's response): 4.2 min on 16 vCPUs (AMD EPYC).", "phonopy, phonon spectrum and thermal properties from given force constants (8 atoms): 3 s on 4 vCPUs (AMD EPYC).", "phonopy, phonon density of states from given force constants (8 atoms): 3 s on 4 vCPUs (AMD EPYC).", "phonopy, phonon dispersion from given force constants (8 atoms): 2 s on 4 vCPUs (AMD EPYC).", "Together these used 21 vCPU-hours."]}}